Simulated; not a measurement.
{"formula": "Pu3I7Cl", "space_group": "P3m1", "property": "band gap", "method": {"name": "HSE06, without phonons or spin–orbit coupling", "program": "dft", "known_error": "We have no test on such magnets, and in our tests on four magnetic dioxides of actinides HSE06 missed the measured gap by 0.3 eV on average."}, "notes": ["The least direct gap is taken within one spin.", "HSE06's band edges were sought on its k-mesh, at points where the ground state's bands lie at or near their edges, and where its own levels pointed to a narrower gap. So a place that symmetry doesn't fix is usually taken from those bands, and is only rough.", "HSE06 with spin–orbit coupling isn't set up here for magnets.", "Spin–orbit coupling, which is left out, splits a partly filled f shell, and may change this gap markedly.", "Coordinates of k are in the reciprocal axes of the conventional cell.", "The remaining notes are on the crystal's structure and ground state.", "A partly filled 5f shell has several states in r²SCAN, and a calculation can end in one that is up to 0.1 eV per atom above the lowest, with another gap and another ranking of the magnetic orders. In our tests, r²SCAN's volumes for metals with moments on plutonium ran from 6% too small to 10% too large. In our tests, r²SCAN put plutonium's dihalides, Pu₂Cl₅ and Pu₂Br₅ 50 to 150 meV per atom below mixtures of the metal and the trihalide. That is doubtful, since a study of the phase diagram of Pu and PuCl₃ found no lower chloride (Los Alamos report LADC-5728).", "The ground state's moments on plutonium are the spins alone, without the orbital moments that spin–orbit coupling brings. The real moments on plutonium, and their order, may be quite different, and in many such metals they vanish.", "Without a U, r²SCAN+rVV10 can turn an insulating oxide or halide with moments into a metal.", "r²SCAN+rVV10 can give a metal moments that are too large, or that the real one lacks, and can choose the wrong order."], "caution": "The crystal's structure or ground state is in some doubt; see the notes after the results.", "values": {"band_gap_eV": 0.17, "gap_type": "indirect", "valence_top_at": "L", "conduction_bottom_at": "K", "least_direct_gap_eV": 0.22, "least_direct_gap_at": "near k = (0.42, 0.17, 0.5)", "band_gap_with_spin_orbit_eV": null}, "structure": {"cell": {"a": 8.882, "c": 6.834}, "sites": [["Pu", "3d", 0.1701, 0.8299, 0], ["I", "1a", 0, 0, 0.2658], ["I", "3d", 0.4992, 0.5008, 0.2651], ["I", "3d", 0.8317, 0.1683, 0.7491], ["Cl", "1b", "1/3", "2/3", 0.8048]], "relaxed_in": "r²SCAN+rVV10", "starting_structure": "a calculated one from the Alexandria database"}, "ground_state": {"method": "r²SCAN+rVV10", "program": "dft", "energy_above_hull_meV_per_atom": 36, "band_gap_eV": 0.0, "band_gap_with_spin_orbit_eV": 0.0, "magnetic_order": "ferromagnetic", "kind_of_order_is_decided_in_this_method": false}, "notes_on_the_results": {"notes": ["Both edges belong to the majority spin.", "The remaining notes are on the crystal's structure and ground state.", "The magnetic order is undecided, since an order that lay near or below parallel spins in rougher runs has no final run on this structure.", "A distortion to a lower symmetry strains the crystal by up to 0.3% and shifts atoms by up to 0.03 Å, which is averaged out in the structure that is given.", "The ground state's Fermi level lies less than 0.1 eV above a gap of about 0.5 eV, with 1 electron between them for every 11 atoms. DFT can miss strong correlation in the 5f bands of plutonium, so the real states at the Fermi level may be quite different."]}, "run_times": {"this_property": ["HSE06 single point with band energies, 4 runs (11 atoms, 36 k-points, spin-polarised): from 39 min to 93 min (both of those: bands at 10 k-points) on 32 vCPUs (Intel Xeon), summing to 3.8 h.", "PBEsol+U single point, 2 runs (11 atoms, 9 k-points, spin-polarised): 45 s to 5.3 min each on 4 vCPUs (Intel Xeon).", "PBEsol+U search for the lowest filling of the orbitals (11 atoms, 9 k-points, spin-polarised, light settings): 8.3 min on 4 vCPUs (Intel Xeon).", "Together these used 124 vCPU-hours."]}}